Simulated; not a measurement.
{"formula": "Cu2Sc2Ge4O13", "space_group": "P2_1/m", "property": "magnetic ordering temperature, exchange couplings and magnons", "method": {"name": "r²SCAN+U (U = 3 eV on Cu) fit to collinear orders' energies, with a classical Monte Carlo", "program": "The DFT code and UppASD 6.0.2", "known_error": "Our tests had too few crystals with such spins to give its error."}, "notes": ["The couplings are from the energies of collinear orders, with the relaxed crystal held. 21 runs were made, in cells of up to 84 atoms. The k-meshes have 10 to 20 points.", "Without a U, this fit gave KCuF₃ five times its measured temperature, so with spins on Cu its temperatures may be far too high.", "The Curie–Weiss temperature is much rougher than an ordering temperature, and can have the wrong sign where couplings compete.", "A coupling's neighbours are the number of such pairs that an atom of its first site has, on average.", "With the same couplings, quantum spins S would have mean-field and Curie–Weiss temperatures (S + 1)/S times as large as these classical ones.", "With a U the couplings and magnons may still be too strong. Classical spins order too low, which can hide that in the temperature.", "The remaining notes are on the crystal's structure and ground state.", "In our tests on ten oxides and oxychlorides of divalent Cu, the gap in r²SCAN with a U missed measured ones by 0.4 eV on average, and was from 1.0 too narrow to 0.4 too wide.", "r²SCAN+U can choose the wrong magnetic order, or give one to a crystal that really has none."], "caution": "Some of these results are doubtful; see the notes after them.", "structure": {"cell": {"a": 4.905, "b": 8.723, "c": 12.352, "beta": 95.82}, "sites": [["Cu", "4f", 0.0474, 0.0031, 0.1229], ["Sc", "4f", 0.0474, 0.5604, 0.3722], ["Ge", "2e", 0.3999, 0.25, 0.4856], ["Ge", "2e", 0.5042, 0.25, 0.7683], ["Ge", "2e", 0.6023, 0.25, 0.007], ["Ge", "2e", 0.6679, 0.25, 0.2472], ["O", "2e", 0.2085, 0.25, 0.6773], ["O", "2e", 0.357, 0.25, 0.8939], ["O", "2e", 0.437, 0.25, 0.1269], ["O", "2e", 0.4493, 0.25, 0.3473], ["O", "2e", 0.7115, 0.25, 0.5669], ["O", "4f", 0.1286, 0.585, 0.7495], ["O", "4f", 0.197, 0.5851, 0.9958], ["O", "4f", 0.2103, 0.0819, 0.4962], ["O", "4f", 0.2899, 0.5871, 0.2403]], "relaxed_in": "r²SCAN+U (U = 3 eV on Cu)", "starting_structure": "a measured one from the Crystallography Open Database"}, "values": {"neel_temperature_K": 3.3, "mean_field_temperature_K": 55, "curie_weiss_temperature_K": -53, "model_keeps_the_order": true, "magnon_bandwidth_meV": 19, "fastest_magnon_speed_km_per_s": 6.6, "mean_spins_with_what_they_induce_μB": {"Cu": 1.0}, "chief_couplings": [{"pair": "Cu–Cu", "distance_Å": 3.02, "neighbours": 1, "spins": "opposed", "J_meV": -12.5}, {"pair": "Cu–Cu", "distance_Å": 4.31, "neighbours": 1, "spins": "opposed", "J_meV": -0.7}, {"pair": "Cu–Cu", "distance_Å": 4.42, "neighbours": 1, "spins": "opposed", "J_meV": -0.8}, {"pair": "Cu–Cu", "distance_Å": 4.9, "neighbours": 2, "spins": "parallel", "J_meV": 0.0}, {"pair": "Cu–Cu", "distance_Å": 5.31, "neighbours": 2, "spins": "parallel", "J_meV": 0.07}, {"pair": "Cu–Cu", "distance_Å": 5.63, "neighbours": 1, "spins": "opposed", "J_meV": 0.03}, {"pair": "Cu–Cu", "distance_Å": 6.6, "neighbours": 2, "spins": "opposed", "J_meV": 0.0}, {"pair": "Cu–Cu", "distance_Å": 7.12, "neighbours": 2, "spins": "parallel", "J_meV": 0.08}]}, "ground_state": {"method": "r²SCAN+U", "program": "dft", "energy_above_hull_meV_per_atom": 8, "magnetic_order": "antiferromagnetic"}, "notes_on_the_results": {"notes": ["They are fitted to E = −Σ J e·e over pairs of unit vectors, so a positive J favours parallel spins. There are 10 couplings, out to 9.4 Å, which take in those of longer bonds. Of the couplings, 2 are too small to tell from none, and taken as none. The fit has no separate term for 2 bonds within that reach, the shortest at 5.90 Å, so their couplings are either missing or taken in by others. The fit misses the energies by 0.00 meV per spin, where those energies span 14 meV per spin.", "All of one atom's couplings add up to: Cu +14.3 meV. In such a sum each counts as positive where it favours this order. In the model, parallel spins lie 14 meV per spin above this order, with the structure held.", "In the model this order is stable against every small turn, so no spiral, canting or other order lies lower.", "In one direction its order has next to no stiffness, since its layers or chains are hardly coupled or since couplings cancel, and a lone layer or chain of such spins never quite orders. So the Monte Carlo's figure is only an estimate: the temperature at which the order spreads across the finite sample that was simulated, or across one of its layers. Whether and where the real crystal orders would depend on its anisotropy and on quantum fluctuations, which are left out.", "The magnons are from linear spin-wave theory without anisotropy. The long waves' speed in the slowest direction couldn't be settled."]}, "run_times": {"this_property": ["r²SCAN+U single point, 21 runs (spin-polarised): from 23 s (42 atoms, 20 k-points) to 1.8 min (84 atoms, 12 k-points) on 16 vCPUs, summing to 19 min.", "UppASD, classical Heisenberg Monte Carlo temperature scan with the model's ground state and spin waves, 2 runs (4 spins and 24 couplings per cell, supercells of some thousands of spins): 55 s to 5.8 min each on 16 vCPUs (AMD EPYC).", "Together these used 6.8 vCPU-hours."]}}